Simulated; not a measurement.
{"formula": "Sr2Pd6Ge3", "space_group": "P-62m", "property": "electric field gradients and quadrupole couplings", "method": {"name": "r²SCAN", "program": "our DFT code", "known_error": "In our tests on 74 crystals, 83 quadrupole couplings of various elements lay typically 10% from the measured ones, and within 25% four times in five, though small ones can be far off."}, "notes": ["The gradients are for atoms at rest. Vzz is the tensor's principal value of largest size. A coupling is the size of eQVzz/h, for the isotope's tabulated quadrupole moment Q (Stone, IAEA, INDC(NDS)-0833, 2021). A site's number counts its element's sites in the structure's order."], "caution": "Some of these results are doubtful; see the notes after them.", "structure": {"cell": {"a": 7.555, "c": 4.32}, "sites": [["Sr", "2c", "1/3", "2/3", 0], ["Pd", "3f", 0.207, 0, 0], ["Pd", "3g", 0.7026, 0, 0.5], ["Ge", "3g", 0.3668, 0, 0.5]], "relaxed_in": "r²SCAN", "starting_structure": "a calculated one from the Alexandria database"}, "values": {"sites": {"Sr": {"Vzz_1e21_V_per_m2": 2.36, "asymmetry": 0.0, "isotope": "87Sr", "quadrupole_coupling_size_MHz": 17.4, "highest_NQR_line_MHz": 2.9}, "Pd1": {"Vzz_1e21_V_per_m2": 4.71, "asymmetry": 0.11, "isotope": "105Pd", "quadrupole_coupling_size_MHz": 75.1, "highest_NQR_line_MHz": 22.5}, "Pd2": {"Vzz_1e21_V_per_m2": 1.37, "asymmetry": 0.6, "isotope": "105Pd", "quadrupole_coupling_size_MHz": 21.9, "highest_NQR_line_MHz": 6.18}, "Ge": {"Vzz_1e21_V_per_m2": -4.71, "asymmetry": 0.99, "isotope": "73Ge", "quadrupole_coupling_size_MHz": 22.3, "highest_NQR_line_MHz": 3.4}}}, "ground_state": {"method": "r²SCAN", "program": "our DFT code", "energy_above_hull_meV_per_atom": 70, "magnetic_order": "none"}, "notes_on_the_results": {"notes": ["By Löwdin's projections, Ge's p orbital along the axis of Vzz holds 1.01 electrons, and the two across it 0.92 each on average. These counts move charge from anions to cations, so they compare only between sites with like neighbours, and to about 0.03 electron. In our tests an imbalance of under 0.2 electron followed the gradient poorly.", "The gradient at Pd1 and Pd2 is what is left of large parts that cancel. In our repeats of gradients over 0.3 × 10²¹ V/m² that passed our other checks, our DFT code's and VASP's sizes differed by over a quarter at 3 of 36 sites of Pd and 12 of 55 of Pt.", "At Sr, Pd1 and Pd2, a coarser mesh of k-points may change the gradient by up to a quarter, or by 0.04 × 10²¹ V/m² where it is small.", "Where the asymmetry is near 1, Vzz's sign and axis say little."]}, "run_times": {"this_property": ["Our DFT code, r²SCAN single point with electric field gradients (11 atoms, 1,215 k-points): 15 s on 16 vCPUs (AMD EPYC).", "Our DFT code, r²SCAN single point with electric field gradients (11 atoms, 588 k-points): 66 s on 4 vCPUs (Intel Xeon).", "Our DFT code, r²SCAN single point (11 atoms, 588 k-points): 1.7 min on 4 vCPUs (Intel Xeon).", "Together these used 15 vCPU-minutes."]}}